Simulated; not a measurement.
{"fragment": "Ta(N(CH3)2)3N", "formula": "TaC6H18N4", "face": "ε-TaN(10-11)", "about": "Part of a network of reactions for the thermal atomic layer deposition of TaN on itself. The slab was cut from the crystal at rev-vdW-DF2's lattice (a = 5.210, c = 2.913 Å), and is 9.2 Å thick, with its lowest 58% of atoms held and N outermost. In rev-vdW-DF2 it had the lowest surface energy of 12 endings with the film's own formula, of 4 low-index faces that aren't polar, each in its smallest cell. In rev-vdW-DF2's tests of this slab with Cl, CO and an adatom, a finer k-mesh than the energies' moved an energy of adsorption by up to 0.02 eV (0.7%), a wider cell (where the site was the same) by 0.006 eV (0.3%), and more held layers by 0.03 eV (1.1%), where the percentages are of those energies' mean size. Vibrations are taken on a rigid slab, so by the reduced mass the stretch of a bond to one of its N, other than H's, can be a quarter or more too low. The film is taken to be this form of the crystal, though it may grow in another, or be amorphous.", "method": "Plane-wave PAW DFT. rev-vdW-DF2 made the structures and vibrations, from starts that learned potentials proposed, and r²SCAN+rVV10, optB88-vdW and RPBE are single points on those structures. optB88-vdW is close kin to rev-vdW-DF2, so their agreement shows little, and RPBE has no dispersion, so it binds large fragments too weakly. A star marks what is adsorbed. Each fragment is alone in its cell on a clean face, where a film that grows is crowded and rough. Energies are electronic, with no zero-point energy unless they say so. The slab is Ta84N84, with its lowest 98 atoms held, in a cell of 1.96 nm² by 27.5 Å, with a dipole correction. Its k-mesh is 2×2 shifted for structures and 2×2 shifted for energies, which are extrapolated from a Gaussian smearing of 0.2 eV. Each energy had a search for lower electronic states. rev-vdW-DF2's also tested for a magnet, and the other methods have spin only where it found one. Free molecules and solids were relaxed in rev-vdW-DF2 too, in cells and meshes of their own, and each method has one cutoff for them and the slab. Atoms count as bonded within 1.22 times the sum of their covalent radii plus 0.1 Å, and hollows of different stacking aren't told apart. Wavenumbers are with the slab held still, so by the reduced mass the stretch of a bond to one of its atoms is too low, by up to about half where that atom is much the lighter.", "search": "The learned potential PET-MAD relaxed 112 starts, which were made by docking it at random sites. It then tried 96 changes to the lowest. Another learned potential relaxed 144 more starts. DFT relaxed 3 of the proposed structures.", "known_errors": ["Against 9 binding energies of H, O and small molecules on Ru, Rh and Ir, derived from measurements, the mean absolute error was 0.33 eV (29% of the mean size) in rev-vdW-DF2, 0.49 (43%) in r²SCAN+rVV10, 0.33 (29%) in optB88-vdW and 0.29 (25%) in RPBE. In rev-vdW-DF2, all of them were too strong. RPBE's error is mostly that of NH₃ and two alkanes, which it binds too weakly or not at all. In rev-vdW-DF2, 7 differences between them of over 0.2 eV (0.61 on average) were 25% off, and 100% had the right sign. So rev-vdW-DF2 missed our pass mark (0.2 eV and 25%, with differences under 50% off and 85% right in sign). Trends between faces are barely tested. No measured case had a halogen, a precursor or a large ligand, or was on Mo or a compound.", "In all 26 whole reactions that were checked against tabulated enthalpies (of metal halides, carbonyls and RuO₄), all four methods put the way from the gaseous precursor to the film too far uphill, by a mean 1.6 to 1.9 eV a molecule (47% to 57% of the mean size). Their spread doesn't show this error, and how it's shared among the steps is unknown.", "A random 75 early fragments were searched again, about three times as hard and from another seed. In rev-vdW-DF2 that found a state over 0.1 eV lower (3% of a mean formation energy) in 6 of them, by at most 0.8 eV. The larger ones among them had had about 50 to 65 starts on PET-MAD, where later ones have 112."], "first_starts_that_became_something_else_on_PET-MAD": {"Ta(N(CH3)2)2N* + N(CH3)2*": 21}, "formation_energy_eV": {"reaction": "Ta(solid) + 6 CH4(g) + 4 NH3(g) → Ta(N(CH3)2)3N* + 9 H2(g)", "rev-vdW-DF2": 0.27, "r²SCAN+rVV10": 0.58, "optB88-vdW": -0.29, "RPBE": 3.93, "range": "4.22 eV, 333% of their mean size (0.87 eV without RPBE)", "signs": "differ"}, "in_rev-vdW-DF2": {"bonded": "Ta to 1 N and 2 Ta; H to 1 Ta; N to 1 Ta; N to 2 Ta", "bonds_to_the_slab_Å": {"Ta1–N(s)": [2.15], "Ta1–Ta(s)": [3.02, 3.18], "H14–Ta(s)": [2.26], "N24–Ta(s)": [2.19], "N29–Ta(s)": [2.03, 2.25]}, "own_bonds_Å": {"Ta1–N6": 2.02, "C2–N6": 1.45, "N6–C7": 1.46, "C11–H14": 1.15, "Ta1–N15": 2.03, "C11–N15": 1.42, "N15–C16": 1.46, "Ta1–N24": 2.23, "C20–N24": 1.48, "N24–C25": 1.48, "Ta1–N29": 1.89}, "bader_charge_e": -0.63, "bader_charges_e": {"Ta1": 2.39, "C2": 0.34, "N6": -1.13, "C7": 0.33, "C11": 0.4, "N15": -1.14, "C16": 0.32, "C20": 0.31, "N24": -1.2, "C25": 0.27, "N29": -1.49}, "work_function_eV": {"clean": 4.27, "with_it": 3.56}, "d_band_centre_of_the_bonded_atoms_when_clean_eV": 0.86, "largest_move_of_a_slab_atom_Å": 0.13, "wavenumbers_cm-1": "45 53 66 69 81 89 96 120 138 158 163 189 193 202 216 221 224 238 241 243 256 276 297 301 309 326 349 404 428 486 523 529 820 884 936 950 999 1013 1037 1042 1059 1069 1087 1093 1115 1123 1126 1149 1197 1213 1229 1304 1346 1382 1385 1396 1408 1410 1412 1414 1422 1427 1428 1428 1437 1439 1442 1444 1457 2413 2838 2864 2869 2877 2895 2904 2908 2911 2913 2938 2977 2997 2998 3000 3010 3015 3029", "poses_and_their_eV_above_it_on_the_structures_mesh": [["Ta to 1 N and 2 Ta; H to 1 Ta; N to 1 Ta; N to 2 Ta", 0.0], ["Ta to 1 N and 2 Ta; N to 1 Ta (×2); N to 2 Ta", 0.12]], "structure_Å": "Ta1 0.00 0.00 1.72; C2 -0.52 -0.24 4.76; H3 0.55 0.01 4.74; H4 -0.65 -1.23 5.23; H5 -1.03 0.50 5.41; N6 -1.08 -0.20 3.42; C7 -2.52 -0.42 3.45; H8 -3.02 0.37 4.05; H9 -2.95 -0.42 2.44; H10 -2.77 -1.40 3.92; C11 2.49 1.77 2.33; H12 3.07 0.88 2.08; H13 2.94 2.27 3.21; H14 2.67 2.52 1.48; N15 1.10 1.51 2.50; C16 0.39 2.70 2.96; H17 0.50 3.53 2.23; H18 -0.68 2.49 3.08; H19 0.80 3.05 3.93; C20 -0.60 -3.07 2.23; H21 -1.57 -2.86 1.76; H22 -0.70 -2.90 3.32; H23 -0.36 -4.13 2.04; N24 0.45 -2.19 1.68; C25 1.68 -2.35 2.49; H26 2.01 -3.41 2.47; H27 1.49 -2.07 3.55; H28 2.50 -1.75 2.09; N29 -1.34 0.76 0.62; Ta(s) -0.08 0.62 -1.24; Ta(s) 0.85 -2.14 -0.48; N(s) 1.41 -0.20 0.11; Ta(s) 2.87 3.54 -0.54; Ta(s) -2.80 1.62 -0.49"}, "run_times": ["a search for a fragment's poses with the learned potential PET-MAD (197 atoms): 2,146 s on 16 vCPUs (AMD EPYC).", "relaxations with a learned potential, and not DFT (197 atoms): 29 s on one shared H100.", "rev-vdW-DF2 relaxation of a slab, 4 runs (168 to 197 atoms): 202 to 3,627 s each on 16 vCPUs (AMD EPYC, Intel Xeon).", "a run of the DFT code that needed more memory, 2 runs (168 to 197 atoms): 312 to 426 s each on 16 vCPUs (AMD EPYC, Intel Xeon).", "rev-vdW-DF2 single point on a slab, with a search for lower electronic states, 2 runs (168 to 197 atoms): 637 to 890 s each on 32 vCPUs (AMD EPYC, Intel Xeon).", "r²SCAN+rVV10 single point on a slab, with a search for lower electronic states, 2 runs (168 to 197 atoms): 772 to 1,000 s each on 16 vCPUs (Intel Xeon).", "optB88-vdW single point on a slab, with a search for lower electronic states, 2 runs (168 to 197 atoms): 496 to 1,169 s each on 16 vCPUs (Intel Xeon).", "RPBE single point on a slab, with a search for lower electronic states, 2 runs (168 to 197 atoms): 431 to 448 s each on 16 vCPUs (Intel Xeon).", "rev-vdW-DF2 single point on a slab, with a search for lower electronic states (168 atoms): 192 s on 16 vCPUs (AMD EPYC).", "rev-vdW-DF2 force constants of an adsorbate by finite differences in the DFT code, 5 runs (197 atoms): 3,174 to 12,593 s each on 16 vCPUs (AMD EPYC, Intel Xeon)."]}